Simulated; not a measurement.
{"formula": "CrCmTeO6", "space_group": "P-31c", "property": "refractive index and optical absorption", "method": {"name": "r²SCAN+U by independent particles, moved to HSE06's gap, without excitons, local fields, phonons or spin–orbit coupling", "program": "dft", "known_error": "We have no test on magnets, and in our tests on 54 other crystals with direct gaps over 1.2 eV, it missed the refractive index measured below the gap by 3% on average."}, "notes": ["In a magnet one shift for all transitions is crude, and those within an ion's own shell, which colour many such crystals, are missing. r²SCAN+U misplaces the f levels of Cm, so the transitions from or to them are unreliable.", "Spin–orbit coupling, which is left out, narrows the band gap by an estimated 0.10 eV, and may move the onsets by as much.", "The onsets share the error of HSE06's gap. We have no test on such magnets, and in our tests on four magnetic dioxides of actinides HSE06 missed the measured gap by 0.3 eV on average.", "The remaining notes are on the crystal's structure and ground state.", "Nearly all the compounds of Cm from which the hull is built are copies of like elements' compounds, so a missing competing phase is likelier than usual.", "In our tests on oxides, the gap in r²SCAN with a U missed measured ones by 0.5 eV on average, and was about as often too wide as too narrow.", "r²SCAN+U can choose the wrong magnetic order, or give one to a crystal that really has none."], "caution": "The crystal's structure or ground state is in some doubt; see the notes after the results.", "values": {"refractive_index_at_long_wavelengths": 1.98, "electronic_permittivity": 3.9, "refractive_index_at_589_nm": 2.01, "refractive_index_at_589_nm_by_polarisation": {"across c": 2.03, "along c": 1.97}, "birefringence_at_long_wavelengths": 0.058, "birefringence_at_589_nm": 0.063, "abbe_number": 38, "onset_of_direct_absorption_at_1_per_μm_eV": 4.73, "onset_above_band_gap_eV": 0.68, "onset_of_direct_absorption_at_10_per_μm_eV": 5.17, "direct_absorption_at_589_nm_per_μm": 0, "efficiency_of_an_ideal_solar_cell_0.5_μm_thick_by_direct_absorption_percent": 0.0}, "structure": {"cell": {"a": 5.157, "c": 10.093}, "sites": [["Cr", "2c", "1/3", "2/3", 0.25], ["Cm", "2b", 0, 0, 0], ["Te", "2d", "2/3", "1/3", 0.25], ["O", "12i", 0.0089, 0.3717, 0.6434]], "relaxed_in": "r²SCAN+U (U = 1 eV on Cr)", "starting_structure": "a guess, made by putting other elements into another crystal's structure, with its cell estimated from like compounds, by learned potentials and a fit to DFT's volumes"}, "ground_state": {"method": "r²SCAN+U", "program": "dft", "energy_above_hull_meV_per_atom": 0, "magnetic_order": "ferrimagnetic", "kind_of_order_is_decided_in_this_method": false}, "notes_on_the_results": {"notes": ["Every transition is moved up by 1.47 eV, which makes the least direct gap 4.63 eV, as in HSE06. The band gap in HSE06 is 4.06 eV, and without a phonon or the flip of a spin nothing is absorbed between the two.", "The transition across r²SCAN+U's least direct gap, at Γ, is allowed: its Kane energy 2|p|²/m is 1.76 eV, as a mean over polarisations (1.8 across c and 1.6 along c). That is summed over the 3 transitions within about 0.03 eV of the lowest.", "Up to 12 eV, the mean ε₂, smoothed by 0.1 eV, has peaks of 1.7 at 5.4 eV, 5.2 at 8.6 eV and 4.5 at 10.9 eV.", "The remaining notes are on the crystal's structure and ground state.", "The magnetic order is undecided, since the lowest states are too close to rank with confidence.", "The gap depends on the order: in r²SCAN+U and on the same k-points, another state, with opposed spins and no net moment, has a gap that is 0.13 eV wider."]}, "run_times": {"this_property": ["HSE06 single point with band energies (18 atoms, 32 k-points, bands at 1 k-point, spin-polarised): 1.8 min on 16 vCPUs (Intel Xeon).", "r²SCAN+U single point with independent-particle optics, 2 runs (18 atoms, 256 k-points, spin-polarised): 47 s (1 k-point for the optics, 62 empty bands) and 10 min (86 empty bands, k·p interpolation between the k-points) on 16 vCPUs (Intel Xeon).", "Together these used 3.4 vCPU-hours."]}}